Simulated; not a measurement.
{"formula": "CsBiCd2Br8", "space_group": "C2/m", "property": "electric field gradients and quadrupole couplings", "method": {"name": "r²SCAN+rVV10", "program": "dft", "known_error": "In our tests on 74 crystals, 83 quadrupole couplings of various elements lay typically 10% from the measured ones, and within 25% four times in five, though small ones can be far off."}, "notes": ["The gradients are for atoms at rest. Vzz is the tensor's principal value of largest size. A coupling is the size of eQVzz/h, for the isotope's tabulated quadrupole moment Q (Stone, IAEA, INDC(NDS)-0833, 2021, and for Bi arXiv:2503.19488). A site's number counts its element's sites in the structure's order. The gradients are calculated with harder PAW data than usual, which can change the gradients at elements other than Bi by about a tenth.", "Spin–orbit coupling is left out, which can move the gradients at and beside Bi. In our tests it moved some heavy elements' by next to nothing, and Bi's in Bi₂Se₃ by over half.", "The remaining notes are on the crystal's structure and ground state.", "Without spin–orbit coupling, the gap in r²SCAN+rVV10 of a compound of Pb, Bi or Po can be far wider than the real one, as it is in PbTe and Bi₂Te₃.", "With spin–orbit coupling a gap in r²SCAN+rVV10 is usually too narrow, so it needn't be nearer the real one than the gap without."], "caution": "Some of these results are doubtful; see the notes after them.", "values": {"sites": {"Cs": {"Vzz_1e21_V_per_m2": -7.2, "asymmetry": 0.61, "isotope": "133Cs", "quadrupole_coupling_size_MHz": 0.597, "highest_NQR_line_MHz": 0.123}, "Bi": {"Vzz_1e21_V_per_m2": -2.87, "asymmetry": 0.42, "Vzz_axis": "along a (towards a neighbouring Br)", "isotope": "209Bi", "quadrupole_coupling_size_MHz": 29.2, "highest_NQR_line_MHz": 4.81}, "Cd": {"Vzz_1e21_V_per_m2": -10.7, "asymmetry": 0.34}, "Br1": {"Vzz_1e21_V_per_m2": -25.5, "asymmetry": 0.64, "isotope": "79Br", "quadrupole_coupling_size_MHz": 190, "highest_NQR_line_MHz": 101}, "Br2": {"Vzz_1e21_V_per_m2": 32.7, "asymmetry": 0.1, "isotope": "79Br", "quadrupole_coupling_size_MHz": 244, "highest_NQR_line_MHz": 122}, "Br3": {"Vzz_1e21_V_per_m2": 22.6, "asymmetry": 0.82, "isotope": "79Br", "quadrupole_coupling_size_MHz": 168, "highest_NQR_line_MHz": 93.1}}}, "structure": {"cell": {"a": 11.188, "b": 7.775, "c": 10.122, "beta": 102.12}, "sites": [["Cs", "2a", 0, 0, 0], ["Bi", "2c", 0, 0, 0.5], ["Cd", "4i", 0.3876, 0, 0.7216], ["Br", "4i", 0.2504, 0, 0.4779], ["Br", "4i", 0.3226, 0, 0.945], ["Br", "8j", 0.0512, 0.2499, 0.7131]], "relaxed_in": "r²SCAN+rVV10", "starting_structure": "a calculated one from the Alexandria database"}, "ground_state": {"method": "r²SCAN+rVV10", "program": "dft", "energy_above_hull_meV_per_atom": 82, "magnetic_order": "none"}, "notes_on_the_results": {"notes": ["By Löwdin's projections, Bi's p orbital along the axis of Vzz holds 0.67 electrons, and the two across it 0.67 each on average. These counts move charge from anions to cations, so they compare only between sites with like neighbours, and to about 0.03 electron. In our tests an imbalance of under 0.2 electron followed the gradient poorly.", "Where the asymmetry is near 1, Vzz's sign and axis say little.", "The remaining notes are on the crystal's structure and ground state.", "The crystal's relaxation began in space group P-1 with 12 atoms in the primitive cell, and ended within 0.03 Å of the higher symmetry of space group C2/m."]}, "run_times": {"this_property": ["r²SCAN+rVV10 single point with electric field gradients (12 atoms, 100 k-points, 800 eV cutoff): 1.8 min on 16 vCPUs (Intel Xeon).", "r²SCAN+rVV10 single point (12 atoms, 100 k-points): 26 s on 16 vCPUs (Intel Xeon).", "Together these used 36 vCPU-minutes."]}}